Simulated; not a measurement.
{"formula": "C20H20Br4I2N4", "space_group": "P-1", "property": "relaxed structure and formation energy", "method": {"name": "r²SCAN+rVV10", "program": "dft", "known_error": "On molecular and organic crystals with hydrogen in our tests, none with a Hubbard U, it put 14 formation energies 0.1 eV per atom below their measured enthalpies, and made volumes 5% too small, on average. Its competing phases and elements may have used any of our builds. Put on one zero, their energies agreed within 0.13 meV per atom in nine of ten, but about one magnetic run in fifty ended in another state."}, "notes": ["The values with spin–orbit coupling rest on a further run, with no atom moved. All the others leave it out.", "The hull is built from a list of measured and predicted phases of these elements, in the same method. Most of those were relaxed by a learned potential and then loosely by DFT, which in a few left the potential's cell as it was.", "The formation energy leaves out zero-point energy, which matters with so much hydrogen.", "The cohesive energy is relative to free atoms, and not to free molecules.", "An organic compound can lie far above the hull and still keep, since its bonds change only over high barriers.", "The groups are judged by their atoms' distances, and leave out bonds to metals.", "A label such as C1 counts that element's sites, in the structure's order.", "Our list of phases has no other structure of this formula, so none was compared.", "In a crystal of molecules, the gap in r²SCAN+rVV10 was typically 35 to 45% narrower than by G₀W₀ in our tests."], "structure": {"cell": {"a": 8.21, "b": 9.26, "c": 9.657, "alpha": 101.79, "beta": 108.66, "gamma": 113.31}, "sites": [["C", "2i", 0.0662, 0.3844, 0.0119], ["C", "2i", 0.0578, 0.882, 0.6989], ["C", "2i", 0.1258, 0.376, 0.5366], ["C", "2i", 0.1374, 0.6776, 0.0694], ["C", "2i", 0.127, 0.8752, 0.4634], ["C", "2i", 0.1602, 0.4738, 0.6867], ["C", "2i", 0.2014, 0.5593, 0.0801], ["C", "2i", 0.2428, 0.4624, 0.4689], ["C", "2i", 0.3008, 0.6439, 0.7568], ["C", "2i", 0.3785, 0.6333, 0.5494], ["H", "2i", 0.0672, 0.107, 0.2932], ["H", "2i", 0.0308, 0.854, 0.3439], ["H", "2i", 0.0764, 0.4187, 0.7467], ["H", "2i", 0.0984, 0.818, 0.7762], ["H", "2i", 0.1835, 0.009, 0.7432], ["H", "2i", 0.2299, 0.8301, 0.456], ["H", "2i", 0.2294, 0.3974, 0.3557], ["H", "2i", 0.2129, 1.0114, 0.5326], ["H", "2i", 0.3297, 0.7205, 0.8725], ["H", "2i", 0.469, 0.7009, 0.4982], ["N", "2i", 0.011, 0.7915, 0.5377], ["N", "2i", 0.4083, 0.7254, 0.6906], ["I", "2i", 0.3448, 0.9468, 0.1756], ["Br", "2i", 0.1619, 0.2299, 0.0298], ["Br", "2i", 0.4754, 0.6331, 0.1846]], "relaxed_in": "r²SCAN+rVV10", "before_relaxation": {"source": "a measured one from the Crystallography Open Database", "space_group": "P-1", "cell": {"a": 8.336, "b": 9.309, "c": 9.82, "alpha": 102.48, "beta": 108.4, "gamma": 113.06}, "sites": [["C", "2i", 0.0645, 0.3856, 0.0133], ["C", "2i", 0.0661, 0.886, 0.6973], ["C", "2i", 0.1231, 0.3717, 0.5382], ["C", "2i", 0.135, 0.678, 0.068], ["C", "2i", 0.1347, 0.8752, 0.4649], ["C", "2i", 0.1625, 0.4706, 0.6879], ["C", "2i", 0.1981, 0.5596, 0.0791], ["C", "2i", 0.2372, 0.456, 0.4711], ["C", "2i", 0.3051, 0.6395, 0.7594], ["C", "2i", 0.3767, 0.6251, 0.553], ["H", "2i", 0.046, 0.108, 0.2968], ["H", "2i", 0.0505, 0.862, 0.362], ["H", "2i", 0.0909, 0.4212, 0.7395], ["H", "2i", 0.103, 0.826, 0.7608], ["H", "2i", 0.175, 0.001, 0.736], ["H", "2i", 0.213, 0.822, 0.454], ["H", "2i", 0.2183, 0.3969, 0.3705], ["H", "2i", 0.221, 0.9962, 0.531], ["H", "2i", 0.3289, 0.7028, 0.8605], ["H", "2i", 0.4529, 0.6783, 0.5058], ["N", "2i", 0.0154, 0.7952, 0.536], ["N", "2i", 0.4123, 0.7193, 0.6942], ["I", "2i", 0.336, 0.9426, 0.1703], ["Br", "2i", 0.1597, 0.232, 0.0322], ["Br", "2i", 0.4676, 0.6348, 0.1854]]}}, "values": {"formation_energy_eV_per_atom": 0.018, "energy_above_hull_meV_per_atom": 332, "cohesive_energy_eV_per_atom": 4.56, "band_gap_eV": 2.33, "gap_is_direct": false, "least_direct_gap_eV": 2.37, "density_g_per_cm3": 2.5, "volume_Å3_per_atom": 11.82, "magnetic_order": "none", "formation_energy_with_spin_orbit_eV_per_atom": 0.019, "band_gap_with_spin_orbit_eV": 2.34, "least_direct_gap_with_spin_orbit_eV": 2.38, "covalent_groups_of_non_metals_per_formula_unit": {"C6Br4I2": 1, "C7H10N2": 2}, "dimensions_of_bonding": 0, "is_polar": false, "nearest_neighbours_Å": {"C–H": 1.08, "C–N": 1.34, "C–C": 1.38, "C–Br": 1.9, "C–I": 2.15}, "neighbours": {"C1 and C7": "2 C at 1.40 Å (121° apart) and 1 Br at 1.90 Å", "C2 and C5": "3 H at 1.09 to 1.10 Å and 1 N at 1.45 Å", "C3": "1 N at 1.35 Å and 2 C at 1.41 Å", "C4": "2 C at 1.40 Å (118° apart) and 1 I at 2.15 Å", "C6 and C8": "1 H at 1.08 Å and 2 C at 1.38 to 1.41 Å (C–C–C 119°)", "C9 and C10": "1 H at 1.09 Å, 1 N at 1.34 Å and 1 C at 1.38 Å (N–C–C 124°)", "H1, H2, H3, H4, H5, H6, H7, H8, H9 and H10": "1 C at 1.08 to 1.10 Å", "N1": "3 C (1 at 1.35 and 2 at 1.45 Å)", "N2": "2 C at 1.34 Å (117° apart)", "I": "1 C at 2.15 Å", "Br1 and Br2": "1 C at 1.90 Å"}, "lowest_mixture_of_other_formulas": [{"formula": "NH4Br", "space_group": "P-43m", "share_of_atoms": 0.48, "formation_energy_eV_per_atom": -0.6, "structure_is_from": "the Materials Project"}, {"formula": "C", "share_of_atoms": 0.38}, {"formula": "CH4", "space_group": "I-43m", "share_of_atoms": 0.1, "formation_energy_eV_per_atom": -0.258, "structure_is_from": "the Materials Project"}, {"formula": "I2", "share_of_atoms": 0.04}], "energy_above_that_mixture_meV_per_atom": 332}, "measured": ["Measured at 100 K: a = 8.336 Å, b = 9.309 Å, c = 9.820 Å, α = 102.48°, β = 108.40° and γ = 113.06° (Bosch and Bowling, Acta crystallographica. Section C, Structural chemistry, 2024; COD 2312577). The relaxed volume is 3.6% smaller. In the measured cell, the relaxed fractional coordinates put every atom but H within 0.09 Å of its measured place, and every H within 0.25 Å. A measured place of H is often rough, above all where it was found with X-rays, which hardly see H and put it too near the atom that it is bonded to."], "notes_on_the_results": {"notes": ["DFT reaches this structure both by itself and after a learned potential has taken the relaxation's first steps. No distortion of lower symmetry was looked for, except any that an order of spins or orbitals brings, so the crystal may be unstable against one.", "The strongest bonds, judged by their lengths, form separate C₇H₁₀N₂ and C₆I₂Br₄ groups, and the shortest contact between those is H–H at 2.41 Å. That joins two of one kind of part, and not parts of different kinds. Between atoms other than H it is N–I at 2.62 Å.", "The formation energy is relative to graphite, H₂ molecules, N₂ molecules, solid I₂ and solid Br₂.", "No moments survive from a start with parallel spins.", "The band gap is indirect, from the zone-boundary point k = (0.5, 0, −0.5) to the zone-boundary point k = (0.5, 0, 0). The least direct gap lies at the zone-boundary point k = (0.5, 0, −0.5). Here k is in the reciprocal axes of the conventional cell."]}, "run_times": {"relaxation_and_ground_state": ["The learned potential PET-MAD, first guess at the structure, which DFT may not use (50 atoms): 29 s on 4 vCPUs (AMD EPYC).", "r²SCAN+rVV10 single point, 3 runs (50 atoms): from 6 s (12 k-points) to 18 s (3×3×3 k-mesh, spin-polarised) on 16 vCPUs (AMD EPYC), summing to 38 s.", "r²SCAN+rVV10 relaxation, 4 runs (50 atoms): from 15 s (12 k-points, 7 steps) to 37 s (18 k-points, 14 steps) on 16 vCPUs (AMD EPYC), summing to 92 s.", "r²SCAN+rVV10 single point with band energies, 2 runs (50 atoms, 3×3×3 k-mesh): 21 s (bands at 60 k-points) and 29 s (bands at 98 k-points) on 16 vCPUs (AMD EPYC).", "r²SCAN+rVV10+SOC single point with band energies (50 atoms, 12 k-points, bands at 12 k-points): 22 s on 16 vCPUs (AMD EPYC).", "Together these used 56 vCPU-minutes."]}}